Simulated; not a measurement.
{"formula": "Mg6Ir2Au", "space_group": "P-3m1", "property": "plasma frequency and Fermi velocity", "method": {"name": "r²SCAN", "program": "The DFT code and BoltzTraP2 26.3.1", "known_error": "In our tests on 28 metals, its plasma frequencies missed the measured ones by 13% in the median and were mostly too high, most of all in the magnets Fe and FeSn, at 1.7 and 2.6 times the measured."}, "notes": ["BoltzTraP2 interpolated the bands from 429 irreducible k-points. The sums over the Fermi surface are at 300 K, without spin–orbit coupling. The plasma frequency is Drude's, unscreened. All electrons are taken to have one mean free path λ, which isn't calculated. Correlations that make electrons heavier are left out."], "structure": {"cell": {"a": 4.547, "c": 8.496}, "sites": [["Mg", "2c", 0, 0, 0.306], ["Mg", "2d", "1/3", "2/3", 0.0964], ["Mg", "2d", "1/3", "2/3", 0.4356], ["Ir", "2d", "1/3", "2/3", 0.7557], ["Au", "1a", 0, 0, 0]], "relaxed_in": "r²SCAN", "starting_structure": "a calculated one from the Alexandria database"}, "values": {"plasma_frequency_eV": 4.74, "rms_fermi_velocity_1e5_m_per_s": 6.01, "resistivity_times_mean_free_path_1e-16_ohm_m2": 15.0, "lowest_plasma_frequency_eV": 4.33, "highest_plasma_frequency_eV": 4.93, "resistivity_times_mean_free_path_along_best_axis_1e-16_ohm_m2": 14.4, "resistivity_times_mean_free_path_along_worst_axis_1e-16_ohm_m2": 16.6}, "ground_state": {"method": "r²SCAN", "program": "dft", "energy_above_hull_meV_per_atom": 59, "magnetic_order": "none"}, "notes_on_the_results": {"notes": ["The plasma frequency is 4.93 eV in the ab plane and 4.33 along c, with a root mean square of 4.74. On their own k-mesh, these sums have 0.40 states per eV and atom at the Fermi level.", "The resistivity times λ is 14.4 × 10⁻¹⁶ Ω m² in the ab plane and 16.6 along c, with a harmonic mean of 15.0."]}, "run_times": {"this_property": ["r²SCAN single point with band energies (9 atoms, 375 k-points, bands at 69 k-points): 13 s on 4 vCPUs (AMD EPYC).", "r²SCAN single point with band energies, 4 runs (9 atoms, 375 k-points): from 10 s (bands at 192 k-points) to 14 s (bands at 429 k-points) on 16 vCPUs, summing to 48 s.", "BoltzTraP2, band interpolation and Boltzmann transport, 3 runs (9 atoms, 6 bands): from 10 s (69 irreducible k-points) to 14 s (192 irreducible k-points) on 4 vCPUs (AMD EPYC), summing to 36 s.", "Together these used 16 vCPU-minutes."]}}